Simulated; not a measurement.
{"formula": "La2AuGe3", "space_group": "Imm2", "property": "electric field gradients and quadrupole couplings", "method": {"name": "r²SCAN", "program": "dft", "known_error": "These runs use's own PAW data, which differ from the ground state's."}, "notes": ["The gradients are for atoms at rest. Vzz is the tensor's principal value of largest size. A coupling is the size of eQVzz/h, for the isotope's tabulated quadrupole moment Q (Stone, IAEA, INDC(NDS)-0833, 2021). A site's number counts its element's sites in the structure's order.", "Spin–orbit coupling is left out, which can move the gradients at and beside Au. In our tests it moved some heavy elements' by next to nothing, and Bi's in Bi₂Se₃ by over half."], "caution": "Some of these results are doubtful; see the notes after them.", "structure": {"cell": {"a": 4.401, "b": 4.414, "c": 14.771}, "sites": [["La", "2a", 0, 0, 0], ["La", "2b", 0, 0.5, 0.2557], ["Au", "2a", 0, 0, 0.5875], ["Ge", "2a", 0, 0, 0.418], ["Ge", "2b", 0, 0.5, 0.6695], ["Ge", "2b", 0, 0.5, 0.836]], "relaxed_in": "r²SCAN", "starting_structure": "a calculated one, made by putting other elements into a structure from the Materials Project or the Crystallography Open Database and relaxing it with the learned potential PET-OMat"}, "values": {"sites": {"La1": {"Vzz_1e21_V_per_m2": -0.97, "asymmetry": 0.52, "isotope": "139La", "quadrupole_coupling_size_MHz": 4.81, "highest_NQR_line_MHz": 1.0}, "La2": {"Vzz_1e21_V_per_m2": -2.85, "asymmetry": 0.03, "isotope": "139La", "quadrupole_coupling_size_MHz": 14.2, "highest_NQR_line_MHz": 3.05}, "Au": {"Vzz_1e21_V_per_m2": 19.3, "asymmetry": 0.16, "Vzz_axis": "along a", "isotope": "197Au", "quadrupole_coupling_size_MHz": 255, "highest_NQR_line_MHz": 128}, "Ge1": {"Vzz_1e21_V_per_m2": 10.4, "asymmetry": 0.31, "isotope": "73Ge", "quadrupole_coupling_size_MHz": 49.2, "highest_NQR_line_MHz": 8.13}, "Ge2": {"Vzz_1e21_V_per_m2": -8.61, "asymmetry": 0.99, "isotope": "73Ge", "quadrupole_coupling_size_MHz": 40.8, "highest_NQR_line_MHz": 6.23}, "Ge3": {"Vzz_1e21_V_per_m2": -9.14, "asymmetry": 0.9, "isotope": "73Ge", "quadrupole_coupling_size_MHz": 43.3, "highest_NQR_line_MHz": 6.73}}}, "ground_state": {"method": "r²SCAN", "program": "dft", "energy_above_hull_meV_per_atom": 11, "magnetic_order": "none"}, "notes_on_the_results": {"notes": ["By Löwdin's projections in the DFT code, Au's d orbitals hold 9.55 electrons, and dxy + dx²−y² − (dxz + dyz)/2 − dz² is −0.06, with z along the axis of Vzz. These counts move charge from anions to cations, so they compare only between sites with like neighbours, and to about 0.03 electron. A positive imbalance makes Vzz more positive, but uneven p orbitals, which aren't counted, often outweigh it.", "The gradient at Au is less sure than the known error says. Those of linear gold(I) were 11 to 38% too small, and those of square-planar gold(III) up to 1.9 mm/s off, most of all where the measured one is near zero.", "At La1, La2, Ge1, Ge2 and Ge3, a coarser mesh of k-points may change the gradient by up to a quarter, or by 0.04 × 10²¹ V/m² where it is small.", "Where the asymmetry is near 1, Vzz's sign and axis say little.", "The remaining notes are on the crystal's structure and ground state.", "The crystal lies 11 meV per atom above another structure of this formula, one from Alexandria in space group C2/m."]}, "run_times": {"this_property": ["r²SCAN single point with electric field gradients (6 atoms, 3,087 k-points): 2.8 min on 4 vCPUs (Intel Xeon).", "r²SCAN single point with electric field gradients on a coarser k-mesh as a check (6 atoms, 1,200 k-points): 40 s on 4 vCPUs (Intel Xeon).", "r²SCAN single point (6 atoms, 720 k-points): 48 s on 4 vCPUs (AMD EPYC).", "Together these used 17 vCPU-minutes."]}}